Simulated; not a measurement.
{"formula": "Ba2GeO2Te2", "space_group": "P2_1/m", "property": "band gap under pressure", "method": {"name": "r²SCAN+rVV10, from cells of slightly less and more volume with the shape and atoms relaxed, at 0 K", "program": "dft", "known_error": "In our tests of r²SCAN on nine mostly stiff crystals without moments, the gap's dE/d ln V was on average 1.0 eV from the measured one and its dE/dP 7 meV per GPa, though a soft crystal's error per GPa can be many times that."}, "notes": ["The slopes leave out spin–orbit coupling, which can change them.", "The remaining notes are on the crystal's structure and ground state.", "Without spin–orbit coupling, a narrow gap in r²SCAN+rVV10 of a compound of Sb, Te, Hg or Tl can be too wide as well as too narrow.", "With spin–orbit coupling a gap in r²SCAN+rVV10 is usually too narrow, so it needn't be nearer the real one than the gap without."], "values": {"gap_slope_with_pressure_meV_per_GPa": -109, "gap_slope_with_log_volume_eV": 4.39, "least_direct_gap_slope_with_log_volume_eV": 4.34, "hydrostatic_bulk_modulus_GPa": 40.2}, "structure": {"cell": {"a": 7.107, "b": 6.452, "c": 8.261, "beta": 106.4}, "sites": [["Ba", "2e", 0.1547, 0.25, 0.0544], ["Ba", "2e", 0.1742, 0.25, 0.54], ["Ge", "2e", 0.7784, 0.25, 0.6922], ["O", "4f", 0.0577, 0.5331, 0.2697], ["Te", "2e", 0.6113, 0.25, 0.3763], ["Te", "2e", 0.6178, 0.25, 0.9305]], "relaxed_in": "r²SCAN+rVV10", "starting_structure": "a calculated one from the Open Quantum Materials Database"}, "ground_state": {"method": "r²SCAN+rVV10", "program": "dft", "energy_above_hull_meV_per_atom": 82, "band_gap_eV": 1.19, "band_gap_with_spin_orbit_eV": 1.08, "magnetic_order": "none"}, "notes_on_the_results": {"notes": ["With 2% less and more volume (steps of 0.02 in ln V), and the shape and atoms relaxed, the pressure changes by +0.85 and −0.76 GPa, which is a bulk modulus of 40.2 GPa. Each 1% of volume changes a by 0.40%, b by 0.25% and c by 0.34%, and the angles too.", "The r²SCAN+rVV10 gap changes by −88 meV when squeezed and by +88 meV when stretched, so dE/d ln V is 4.39 eV and dE/dP is −109.2 meV per GPa.", "The least direct gap changes by −87 meV when squeezed and by +87 meV when stretched, so its dE/d ln V is 4.34 eV and its dE/dP is −108.0 meV per GPa."]}, "run_times": {"this_property": ["r²SCAN+rVV10 relaxation in a fixed cell, 9 runs (14 atoms, 120 k-points): from 15 s (5 steps) to 47 s (6 steps) on 16 vCPUs, summing to 3.8 min.", "r²SCAN+rVV10 single point with band energies, 3 runs (14 atoms, 24 k-points, bands at 50 k-points): 10 to 14 s each on 16 vCPUs (Intel Xeon), summing to 34 s.", "Together these used 70 vCPU-minutes."]}}